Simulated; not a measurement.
{"what": "One Ar atom of 25 eV hits bare Al(100), along the normal, as an ion from a plasma would", "aimed_at": "point 1 of an evenly scattered sequence", "series": "Other records change one of the energy, the projectile, the angle, the aim and the surface.", "method": "Born–Oppenheimer dynamics on r²SCAN forces from plane-wave PAW DFT in VASP, at a cutoff of 400 eV, with the PAW files Al_GW and Ar_GW, the Γ point, Gaussian smearing of 0.2 eV and no dipole correction. Our script moved the atoms by velocity Verlet, with a varying time step. The slab was relaxed in r²SCAN, to forces of 0.03 eV/Å, and starts at rest, with no thermal or zero-point motion. The Ar arrives as a neutral atom with 25 eV far from the surface, and stands for an ion that has been neutralised on its way in. The atoms at the slab's back are on weak springs, with friction and a mass of at least 16 daltons, so that they take up the shock as a deep solid would. Atoms over 5.4 Å to the side of the first contact have a weaker friction, which takes up what would have spread sideways, unless the projectile has touched them or they're off their sites. Spin-polarised states are tried as atoms come loose, but only for H and for those with two or more unpaired electrons when free, and not always for fast ones, which can be taken out from 1 Å beyond a bond's length. If a trial's state is lower, and the atom or group that gains the moment is loose, that gets the difference back as motion, having been pulled back by too high a state. Otherwise the difference is lost. Whatever comes clear of the slab is taken out of the cell, and its energy is corrected for the rest of its way by calculating it and the slab apart. The run ends 60 fs after the last atom had 1 eV or was on its way out, or at a limit of time or steps. It goes on for up to 510 fs after the hardest collision while a halogen, or a projectile heavier than He, is driven in and most of the energy is potential, since it may then rebound. If a bond has changed, an atom other than H is over 2 Å from its place, or the slab has gained or lost an atom, it's then relaxed with its back held, which is a sudden quench.", "surface": "The slab was cut from the bulk crystal, with 5 atomic layers. The lowest 2 are held at the bulk's places. For this impact it was repeated sideways, to 1.44 times the area. The cell is Al₁₁₅, over 183 Å², and 8.0 Å thick. Here only 23 atoms count as its back, and the rest are free.", "known_errors": "This is one trajectory, and no yield or mean. The first collision changes smoothly with the aim and the energy, but what leaves and what damage stays can change wholly with a shift of a few tenths of an Å, as a real surface's vibrations would bring. The surface is undamaged, where one under a plasma is soon disordered. The electrons stay in their ground state, so an ion's neutralisation energy and any heating of the electrons are left out. Along the part of its path that lies no more than 1 Å outside the slab, Lindhard and Scharff's formula puts the projectile's loss to them at 0.5 eV (2% of its energy), which is only a rough guide for so slow an atom. The usual cells' sizes and frictions were tested with the learned potential NEP89 and a ZBL repulsion, on 780 impacts of Ar at 25 to 75 eV on 13 surfaces, against cells of about 800 to 1,500 atoms, which for the amorphous ones were wider but no deeper. The projectile's fate was the same in 97%, and the energy that it kept differed by a mean 0.4% of the impact's. Where either cell lost an atom off its top, both lost as many in about 70%. The counts of broken bonds differed by 28% of their mean. In r²SCAN this method passed our check against measured scattering and trapping of noble gases on Pt and W, which doesn't test damage or sputtering. For Xe of 4 to 14 eV on Pt(111), the 89 of 96 trajectories that left at the measured angles lost a mean 47% of their energy, against 53% measured at 800 K (Rettner, Barker and Bethune, Phys. Rev. Lett. 67, 2183 (1991), read off a later replot). Their mean error was 11% of the loss, and 34% of its larger changes, of which 94% had the right sign. That met the mark that we had set beforehand. Of He atoms of 8, 15 and 25 eV on W(100), in a narrower cell of 64 atoms with the c(2×2) reconstruction, 0 of 32, 4 of 32, 9 of 32 weren't reflected, which a thin slab and a short run overstate, against 1%, 6%, 20% measured (van Gorkum and Kornelsen, Radiat. Eff. 52, 25 (1980)). That met the mark that we had set beforehand.", "depths": "Depths count down from the host's top, which is the highest atom of its own elements in the slab at rest, outside any loose molecule, and are negative above that. Bonds are judged by distance.", "first_atoms_near_the_line_of_flight_in_r²SCAN": [{"atom": "Al", "depth_Å": 0.0, "off_the_line_by_Å": 1.06, "bonded_to": "8 Al", "its_shortest_bond_Å": 2.82, "Bader_charge_e": 0.03}, {"atom": "Al", "depth_Å": 0.0, "off_the_line_by_Å": 1.96, "bonded_to": "8 Al", "its_shortest_bond_Å": 2.82, "Bader_charge_e": 0.03}, {"atom": "Al", "depth_Å": 2.11, "off_the_line_by_Å": 1.02, "bonded_to": "12 Al", "its_shortest_bond_Å": 2.82, "Bader_charge_e": -0.04}, {"atom": "Al", "depth_Å": 2.11, "off_the_line_by_Å": 1.98, "bonded_to": "12 Al", "its_shortest_bond_Å": 2.82, "Bader_charge_e": -0.05}], "outcome_in_r²SCAN": "The Ar is reflected, and keeps 1.33 eV (5.3% of its energy). Nothing else leaves within 346 fs. Once relaxed, atoms of the slab that have moved by over 1 Å: 2 Al (the deepest began level with the host's top). The furthest move is 2.76 Å. Bonds between its remaining atoms that are broken: 9 Al–Al. New ones: 3 Al–Al (2.57 to 2.87 Å).", "the_trajectory_in_r²SCAN": {"fs": 346, "steps": 121, "the_projectile's_greatest_depth_Å": 0.73, "its_closest_approaches_Å": {"Al": 1.66}, "what_came_clear": [{"what": "Ar", "through": "the top", "clear_after_fs": 288, "kinetic_energy_far_away_eV": 1.33, "degrees_from_the_normal": 9, "turned_by_degrees": 171, "cost_of_the_rest_of_its_way_when_taken_out_eV": 0.04}], "greatest_kinetic_energy_of_one_of_the_slab's_atoms_eV": {"Al": {"in_the_trajectory": 8.47, "from_a_head-on_collision_of_two_free_atoms": 24.06}}, "where_the_energy_is_at_the_end_eV": {"the_motion_of_all_that_left": 1.33, "the_motion_of_all_that_stayed": 3.72, "potential_energy": 5.23, "taken_up_by_friction": 14.62, "lost_by_the_total's_error": 0.1}, "some_steps": {"columns": ["fs", "the projectile's depth, Å", "its kinetic energy, eV", "its nearest atom, Å", "the slab's kinetic energy, eV", "the potential energy, eV"], "rows": [[1.2, -3.72, 25.02, "Al 3.87", 0.0, -0.02], [7.1, -3.07, 24.91, "Al 3.25", 0.0, 0.09], [13.0, -2.42, 24.28, "Al 2.65", 0.0, 0.72], [19.1, -1.77, 22.18, "Al 2.09", 0.07, 2.74], [25.8, -1.13, 15.49, "Al 1.69", 1.52, 8.01], [27.3, -1.01, 13.47, "Al 1.66", 2.67, 8.89], [36.0, -0.45, 7.31, "Al 2.03", 9.56, 8.09], [49.9, 0.17, 3.07, "Al 2.14", 9.79, 12.09], [131.7, 0.47, 0.32, "Al 3.22", 5.64, 11.52], [201.9, -0.8, 1.1, "Al 3.59", 4.24, 8.37], [229.1, -1.44, 1.27, "Al 3.71", 4.37, 7.25], [283.7, -2.81, 1.37, "Al 4.24", 3.8, 6.47], [326.5, null, null, null, 3.73, 5.67]]}}, "the_hardest_collision": {"about": "The step with the greatest force on the projectile, before anything had left. Its potential energy counts from the slab at rest and the projectile far away, and is a single point in each method on r²SCAN's structures. ", "fs": 27.3, "depth_Å": -1.01, "nearest_atom": "Al", "distance_Å": 1.66, "r²SCAN_force_eV_per_Å": 21.3, "the_projectile's_kinetic_energy_eV": 13.47, "potential_energy_eV": {"r²SCAN": 8.89, "r²SCAN+rVV10": 8.75, "PBEsol": 8.48, "RPBE": 9.46}, "the_methods'_spread": "0.98 eV, which is 4% of the impact's energy"}, "afterwards": {"about": "The slab was relaxed in r²SCAN to forces of 0.06 eV/Å, which can leave a few tenths of an eV of strain. The lasting energy is that of this slab, and of each atom or group that was taken out, relaxed and at rest, over the untouched slab's and the free projectile's. The other methods' are single points on r²SCAN's structures. One k-point couples the damage to its periodic images, so each method's value includes +0.20 eV, by which a shifted 2×2 mesh changes r²SCAN's on the same structures.", "lasting_energy_eV (negative is downhill)": {"r²SCAN": 1.06, "r²SCAN+rVV10": 1.09, "PBEsol": 1.32, "RPBE": 1.37}, "methods_on_its_sign": "they agree", "starting_places_with_no_like_atom_within_1_Å": "2 Al", "the_furthest_moves_of_over_1_Å": ["Al from -1.89 0.51 0.00 to -4.07 2.15 0.41", "Al from -4.71 3.33 0.00 to -5.13 4.49 0.24"]}, "starting_structure": {"about": "36 atoms at and beneath the first contact, relaxed in r²SCAN. All places are in Cartesian Å, with x and y from the aim, and z from the host's top. The line of flight crosses x = y = 0 at z = 2.00.", "cell": [[-11.281, 8.461, 0.0], [-2.82, -14.101, 0.0], [0.0, 0.0, 22.0]], "atoms": ["Al 0.93 0.51 0.00", "Al -1.89 0.51 0.00", "Al 0.93 -2.31 0.00", "Al -1.89 -2.31 0.00", "Al 0.93 3.33 0.00", "Al 3.75 0.51 0.00", "Al -1.89 3.33 0.00", "Al 3.75 -2.31 0.00", "Al -4.71 0.51 0.00", "Al 3.75 3.33 0.00", "Al 0.93 -5.13 0.00", "Al -4.71 -2.31 0.00", "Al -1.89 -5.13 0.00", "Al -4.71 3.33 0.00", "Al -0.48 -0.90 -2.11", "Al -0.48 1.92 -2.11", "Al 2.34 -0.90 -2.11", "Al 2.34 1.92 -2.11", "Al -3.30 -0.90 -2.11", "Al -0.48 -3.72 -2.11", "Al -3.30 1.92 -2.11", "Al 2.34 -3.72 -2.11", "Al -0.48 4.74 -2.11", "Al -3.30 -3.72 -2.11", "Al 5.16 -0.90 -2.11", "Al 2.34 4.74 -2.11", "Al 5.16 1.92 -2.11", "Al -3.30 4.74 -2.11", "Al 0.93 0.51 -4.22", "Al -1.89 0.51 -4.22", "Al 0.93 -2.31 -4.22", "Al -1.89 -2.31 -4.22", "Al 0.93 3.33 -4.22", "Al 3.75 0.51 -4.22", "Al -1.89 3.33 -4.22", "Al 3.75 -2.31 -4.22"]}, "run_times": ["r²SCAN relaxation in VASP (115 atoms): 737 s on 32 vCPUs (AMD EPYC).", "single points of a free atom or molecule in VASP, in several spin states (r²SCAN) (1 atoms): 32 s on 16 vCPUs (AMD EPYC).", "a leg of a r²SCAN trajectory in VASP (116 atoms): 7,085 s on 32 vCPUs (Intel Xeon).", "r²SCAN relaxation in VASP, after an impact (115 atoms): 1,172 s on 32 vCPUs (Intel Xeon).", "single points in VASP (r²SCAN, r²SCAN+rVV10, PBEsol, RPBE), 3 runs (115 to 116 atoms): 253 to 402 s each on 32 vCPUs (AMD EPYC, Intel Xeon).", "single points of a free atom or molecule in VASP, in several spin states (r²SCAN, r²SCAN+rVV10, PBEsol, RPBE) (1 atoms): 54 s on 16 vCPUs (AMD EPYC).", "single point in VASP (r²SCAN), 2 runs (115 atoms): 340 to 352 s each on 32 vCPUs (AMD EPYC, Intel Xeon).", "r²SCAN single point in VASP, with Bader's charges by critic2 (115 atoms): 259 s on 32 vCPUs (Intel Xeon)."]}